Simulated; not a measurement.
{"formula": "CePdGa6", "space_group": "P4/mmm", "property": "orbital make-up of the electronic states", "method": {"name": "r²SCAN, with Löwdin's projections of the states", "program": "our DFT code", "known_error": "In our tests on 61 crystals, our DFT code and VASP agreed within 0.05 eV on a centre and 1 point on a share nine times in ten, but another choice of orbitals often changes a share by 10 to 60% of itself, and typically moves a centre by 0.1 eV, or by 0.3 for an early metal's d and 0.7 for a metal's p."}, "notes": ["Our DFT code projects the states on free atoms' orbitals, made orthogonal by Löwdin's method, and our own script averages over energy, so counts and shares are approximate.", "A shell's centre is the mean energy of the middle 80% of its filled states, over all its element's atoms, and its marks are the means around their 10% and 90% points. Its count includes its share of the bonds, so a formally empty shell has one too.", "Energies are from the Fermi level, and states are counted down to −12 eV, or −17 for Ce 5d, Ga 4s and Ga 4p. A shell may have gaps between its marks, so its centre is a mean and needn't be a level. Weight in a distant band can pull a mark far out, and the centre too.", "Densities of states are of both spins, and are converged to about 5%, except beside narrow peaks and in dips. Those at the Fermi level are averaged over about 0.1 eV, so beside a steep edge they take in its tail.", "The rest of the states lies in shells that aren't named, such as most elements' outer s, or in no orbital, as between the atoms. Most metals' empty p shells aren't projected on, so their neighbours' counts and shares take in part of that weight.", "The d shell of Ce is wide enough to take in part of the neighbours' states, so its weight in the filled states and at the Fermi level can be too high.", "These states are calculated without spin–orbit coupling, which would split Ce 4f.", "The remaining notes are on the crystal's structure and ground state.", "r²SCAN leaves the 4f electron of trivalent Ce at the Fermi level, which can make an insulator a metal. A partly filled 4f shell has several states in r²SCAN, and a calculation can end in one that is up to 0.1 eV per atom above the lowest.", "r²SCAN can give a metal moments that are too large, or that the real one lacks, and can choose the wrong order."], "caution": "The crystal's structure or ground state is in some doubt; see the notes after the results.", "structure": {"cell": {"a": 4.363, "c": 7.866}, "sites": [["Ce", "1a", 0, 0, 0], ["Pd", "1b", 0, 0, 0.5], ["Ga", "2h", 0.5, 0.5, 0.1522], ["Ga", "4i", 0, 0.5, 0.3282]], "relaxed_in": "r²SCAN", "starting_structure": "a calculated one from the Materials Project"}, "values": {"filled_shells": {"Ce 5d": {"electrons_per_atom": 2.1, "centre_eV": -2.75, "lower_mark_eV": -7.6, "upper_mark_eV": -0.5}, "Ce 4f": {"electrons_per_atom": 1.2, "centre_eV": -0.41, "lower_mark_eV": -1.4, "upper_mark_eV": -0.2}, "Pd 4d": {"electrons_per_atom": 9.2, "centre_eV": -4.02, "lower_mark_eV": -5.7, "upper_mark_eV": -2.4}, "Ga 4s": {"electrons_per_atom": 1.0, "centre_eV": -6.9, "lower_mark_eV": -10.0, "upper_mark_eV": -2.4}, "Ga 4p": {"electrons_per_atom": 2.1, "centre_eV": -3.64, "lower_mark_eV": -8.4, "upper_mark_eV": -0.8}}, "states_at_the_fermi_level_per_eV_per_atom": 0.33, "mean_states_per_eV_per_atom_in_ranges_from_the_fermi_level": {"−1.5 to 0 eV": 0.43, "−0.3 to 0 eV": 0.48, "0 to 0.3 eV": 0.3, "0 to 1.5 eV": 0.83}, "shares_at_the_fermi_level_percent": {"Ga 4p": 46, "Ce 4f": 21, "Ce 5d": 14, "Ga 4s": 12, "Pd 4d": 4, "the rest": 3}, "states_at_the_fermi_level_per_eV_per_atom_of_its_element": {"Ce 5d": 0.37, "Ce 4f": 0.56, "Pd 4d": 0.095, "Ga 4s": 0.054, "Ga 4p": 0.2}}, "ground_state": {"method": "r²SCAN", "program": "our DFT code", "energy_above_hull_meV_per_atom": 0, "magnetic_order": "ferromagnetic", "kind_of_order_is_decided_in_this_method": false}, "notes_on_the_results": {"notes": ["Within 1.5 eV of the Fermi level the density of states, per eV and atom and averaged over about 0.1 eV, is highest (2.36) at the upper end of that range. Within 1.5 eV of the Fermi level it is lowest (0.30) at +0.15 eV.", "The remaining notes are on the crystal's structure and ground state.", "The magnetic order is undecided, since the lowest states are too close to rank with confidence.", "A distortion to a lower symmetry strains the crystal by up to 0.5%, which is averaged out in the structure that is given."]}, "run_times": {"this_property": ["Our DFT code, r²SCAN single point with density of states (16 atoms, 200 k-points, 1,215-point k-mesh for the density of states, spin-polarised): 2.8 min on 16 vCPUs (AMD EPYC)."]}}